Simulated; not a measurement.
{"material": "amorphous SiO₂/largely crystalline HfO₂ with an oxide layer of Y, at 10.9×10¹⁴ cations/cm²", "family": "thinner and thicker dipole layers between amorphous silica and largely crystalline hafnia", "design": {"dopant": "Y", "codopant": null, "share": 50, "cations": 12}, "added_cations_1e14_per_cm2": {"Y": 10.88}, "method": "Learned potentials made this structure. NEP89 quenched the two films, and PET-MAD relaxed them, and then, with every mass set to 25 u, melted the middle of the stack at 5000 K, held it at 3200 K for 4.5 ps, cooled it to 1400 K in 9 ps and then to 100 K, and relaxed it. r²SCAN at 500 eV (PAW, Γ point, dipole correction) then relaxed it for up to 12 steps, towards 0.12 eV/Å. Atoms tagged 0 stayed where the potentials put them, and those tagged 2 moved as one body. The undoped stacks' and crystalline oxides' values were calculated beforehand in the DFT code, with the same PAW files. A threshold shift is the vacuum step of a blank, which is the same stack with a layer of HfO₂, less this stack's. The blank's layer has as many cations as this one. What HSE06 adds to the blank is taken from a blank with eight. No cell was tested for whether bonds still join the silica to the hafnia.", "check_against_measurements": "At this dose the method failed its check. With La, Al and Y, mean shifts from the blank were 0.37 V off, where predicting no shift gives 0.29, though the three came out in the measured order. From the stack with no layer, which wasn't the check's zero, they were 0.20 V off. The measured values were interpolated or scaled from other doses, and the other elements and quantities are unchecked at this one. Measured with Y alone, in other stacks: −0.14 V for 0.1 nm of its oxide, and −0.22 V for 0.7 nm (Zheng et al., IEEE Transactions on Electron Devices, 2022).", "limits": "There is no silicon channel, gate metal or fixed charge, and the layer was put at the interface by hand. The potentials have no explicit long-range electrostatics. PET-MAD's energies favour large dipoles more than r²SCAN's do, so it probably exaggerates differences between layers. The slab's free faces can set its gap. The melt's height is fixed by an assumed volume for each oxide, which the added thickness mostly repeats.", "note": "This is one small glass. Its step scatters from glass to glass by 0.6 to 1.2 V, depending on the layer, so only the mean of many is a prediction. A state's shares are as the DFT code divides it among the atoms, and another division would give other shares.", "zero_of_the_shifts": "The blank only adds HfO₂ to HfO₂, which should shift nothing, yet its vacuum step lies 0.41 ± 0.05 V from that of the stack with no layer, for an unknown cause. So the zero of these shifts is unsure by about that much, and those from the blank were mostly more negative than the measured ones.", "threshold_shift_of_all_cells_V": {"mean": -0.667, "standard_error": 0.079, "cells": 128, "mean_from_the_stack_with_no_layer": -0.257}, "r2SCAN": {"vacuum_step_hafnia_less_silica_eV": -1.205, "slab_gap_eV": 3.859, "highest_filled_state_shares": {"O": 0.95, "Si": 0.0, "Hf": 0.02, "Y": 0.03}, "lowest_empty_state_shares": {"O": 0.41, "Si": 0.0, "Hf": 0.59, "Y": 0.0}, "threshold_shift_V": -1.117, "largest_force_left_eV_per_angstrom": 0.065, "dopants": {"Y": {"effective_coordination_number": 5.42, "oxygen_bond_angstrom": 2.281, "share_of_its_oxygens_on_Si": 0.4, "share_of_its_oxygens_on_Hf": 0.6}}, "Si_O_Si_bridges": 41, "oxygens_on_one_Si": 14, "O_O_bonds": 0}, "structure_from_the_learned_potentials": {"cell_angstrom": [10.5, 10.5, 31.0], "elements": "O O O O O Si Si O Si Si Si Si O O O O O O Si O O O Si O Si Si O Si Si O O O O O O Si O O O O Si O O O O Si Si Si O O O Si Si Si O O O O O O O Si O O O Si O O Si Si O O Hf Hf O Hf Hf O Hf O O O O O Hf O O O O Hf O O Hf Hf Hf Hf Hf O Hf O O Hf Hf O O O O O O O O Hf O O Hf O Hf O O O O O Hf O O Hf O O O O O Hf O O O O Hf O Hf O O O Hf O Y O Y O O Y Y O Y O O Y Y Y Y O O Y O O O O O O O Y O O O Y", "tags": "111000101010110100111100010011000101110011101011010100111101110001110000212121122211121111122121111122212111222222222221211111122122211121121222111111111111111111111111111111", "positions_angstrom": [[5.48, 2.807, 10.118], [1.562, 7.7, 10.334], [5.829, 9.032, 12.472], [3.056, 2.138, 5.538], [9.836, 2.84, 7.83], [6.588, 8.017, 8.787], [9.441, 5.39, 11.934], [6.633, 6.939, 7.583], [2.923, 8.216, 9.632], [5.746, 5.693, 7.095], [6.405, 5.287, 12.906], [9.728, 3.36, 6.276], [9.625, 9.72, 10.72], [1.629, 0.498, 18.98], [7.892, 8.933, 8.633], [0.486, 1.228, 12.381], [4.562, 0.267, 6.705], [6.863, 2.815, 7.77], [5.371, 7.813, 11.465], [10.004, 3.889, 11.574], [5.883, 2.495, 15.387], [6.453, 7.514, 10.301], [1.737, 2.535, 6.371], [1.404, 1.349, 7.448], [3.181, 6.99, 6.951], [0.279, 6.98, 9.638], [0.522, 5.616, 8.78], [4.098, 9.515, 7.572], [9.637, 0.109, 12.114], [3.762, 0.021, 13.622], [2.936, 9.624, 8.723], [5.341, 8.984, 8.461], [10.031, 4.957, 6.401], [9.32, 9.738, 13.387], [1.696, 6.51, 6.549], [10.185, 2.303, 11.344], [3.96, 8.27, 10.867], [1.653, 8.996, 14.166], [3.284, 7.019, 8.585], [5.412, 4.876, 8.456], [5.367, 10.47, 13.206], [0.398, 1.941, 9.935], [7.857, 5.436, 12.179], [1.871, 3.975, 7.14], [0.888, 3.639, 14.243], [6.883, 3.196, 6.176], [10.472, 4.881, 14.63], [4.563, 3.344, 15.81], [3.531, 8.483, 6.449], [10.191, 5.9, 13.299], [0.426, 2.668, 5.416], [3.111, 9.322, 14.681], [5.512, 3.273, 8.571], [0.095, 1.511, 8.403], [10.24, 8.194, 8.703], [5.391, 6.461, 12.337], [9.77, 6.489, 10.801], [10.164, 2.112, 16.9], [6.562, 4.777, 6.046], [5.713, 1.213, 12.256], [5.898, 3.818, 12.524], [9.312, 9.467, 9.128], [9.449, 0.382, 8.305], [4.343, 6.039, 6.37], [8.344, 2.953, 5.568], [5.103, 2.655, 11.7], [3.546, 2.685, 12.038], [4.113, 8.025, 14.604], [0.892, 5.282, 7.241], [4.426, 1.811, 6.329], [4.299, 2.592, 7.752], [5.72, 2.302, 5.48], [7.385, 1.666, 25.154], [0.573, 7.545, 21.399], [2.132, 0.522, 25.574], [0.28, 3.311, 21.441], [3.884, 1.673, 25.154], [4.262, 5.974, 19.682], [7.569, 8.561, 21.376], [2.129, 5.776, 25.582], [0.382, 2.926, 23.575], [9.132, 8.216, 25.523], [5.577, 3.187, 21.487], [9.506, 1.627, 21.563], [4.372, 7.538, 21.564], [5.637, 0.522, 25.577], [0.64, 6.029, 15.59], [2.232, 4.099, 21.925], [3.197, 10.022, 16.137], [5.448, 10.404, 19.826], [8.952, 4.115, 21.976], [0.379, 5.451, 23.767], [3.88, 6.926, 25.152], [0.727, 6.626, 17.651], [9.132, 9.584, 24.045], [3.582, 2.413, 21.492], [7.573, 2.254, 21.575], [1.61, 1.697, 21.48], [8.873, 1.939, 18.438], [7.736, 3.353, 17.271], [9.13, 5.774, 25.584], [0.381, 1.669, 25.155], [5.633, 9.587, 24.049], [9.321, 9.492, 21.91], [5.632, 5.778, 25.581], [6.202, 6.887, 21.175], [1.671, 4.867, 18.196], [5.474, 1.532, 18.602], [7.384, 0.201, 23.756], [5.631, 2.964, 25.529], [9.133, 2.961, 25.537], [2.131, 9.59, 24.045], [2.129, 8.217, 25.518], [0.381, 8.177, 23.565], [7.382, 6.923, 25.154], [0.381, 0.204, 23.759], [9.132, 4.333, 24.062], [7.391, 2.924, 23.576], [5.628, 8.218, 25.524], [1.554, 9.35, 21.659], [3.883, 8.178, 23.565], [3.426, 2.213, 16.248], [0.39, 0.259, 20.74], [9.484, 0.108, 19.17], [7.144, 8.592, 19.34], [5.571, 7.333, 18.733], [7.112, 0.468, 20.814], [7.387, 8.173, 23.567], [3.881, 5.45, 23.768], [10.477, 2.863, 19.455], [3.885, 0.204, 23.761], [5.632, 4.338, 24.059], [2.134, 2.964, 25.529], [5.616, 9.241, 21.962], [3.758, 4.157, 14.652], [0.989, 7.76, 19.398], [0.38, 6.925, 25.151], [7.734, 3.153, 19.808], [2.44, 5.195, 20.071], [9.131, 0.517, 25.575], [9.029, 7.123, 21.173], [7.384, 5.45, 23.768], [2.129, 4.337, 24.058], [3.884, 2.926, 23.572], [6.398, 8.021, 14.749], [2.462, 6.728, 21.565], [8.747, 9.157, 17.695], [4.148, 8.556, 19.907], [8.27, 7.855, 15.746], [2.597, 9.205, 18.204], [8.23, 2.286, 15.522], [9.003, 4.393, 15.1], [2.509, 2.354, 13.836], [6.477, 5.708, 14.466], [3.318, 3.335, 19.683], [5.264, 0.61, 16.61], [5.595, 3.739, 19.085], [1.615, 2.48, 17.968], [8.64, 5.37, 20.017], [6.162, 10.283, 14.607], [5.096, 9.421, 17.953], [3.831, 6.166, 15.836], [8.776, 1.481, 11.643], [4.878, 4.42, 16.983], [6.783, 5.662, 18.743], [7.845, 0.58, 16.988], [0.405, 5.342, 20.614], [5.737, 7.054, 16.712], [9.302, 6.163, 17.997], [10.298, 8.126, 14.697], [2.731, 7.22, 17.274], [0.218, 8.528, 16.852], [4.019, 0.669, 20.849], [7.609, 5.514, 16.63]]}, "structure_after_r2SCAN": {"cell_angstrom": [10.5, 10.5, 31.0], "elements": "O O O O O Si Si O Si Si Si Si O O O O O O Si O O O Si O Si Si O Si Si O O O O O O Si O O O O Si O O O O Si Si Si O O O Si Si Si O O O O O O O Si O O O Si O O Si Si O O Hf Hf O Hf Hf O Hf O O O O O Hf O O O O Hf O O Hf Hf Hf Hf Hf O Hf O O Hf Hf O O O O O O O O Hf O O Hf O Hf O O O O O Hf O O Hf O O O O O Hf O O O O Hf O Hf O O O Hf O Y O Y O O Y Y O Y O O Y Y Y Y O O Y O O O O O O O Y O O O Y", "tags": "111000101010110100111100010011000101110011101011010100111101110001110000212121122211121111122121111122212111222222222221211111122122211121121222111111111111111111111111111111", "positions_angstrom": [[5.515, 2.741, 10.08], [1.533, 7.7, 10.32], [5.861, 8.792, 12.435], [3.056, 2.138, 5.538], [9.836, 2.84, 7.83], [6.588, 8.017, 8.787], [9.341, 5.337, 11.792], [6.633, 6.939, 7.583], [2.901, 8.212, 9.63], [5.746, 5.693, 7.095], [6.336, 5.122, 12.746], [9.728, 3.36, 6.276], [9.642, 9.682, 10.701], [1.596, 0.235, 18.77], [7.892, 8.933, 8.633], [0.479, 1.181, 12.331], [4.562, 0.267, 6.705], [6.863, 2.815, 7.77], [5.325, 7.632, 11.406], [9.936, 3.854, 11.429], [5.828, 2.262, 15.198], [6.442, 7.434, 10.258], [1.737, 2.535, 6.371], [1.404, 1.349, 7.448], [3.181, 6.99, 6.951], [0.256, 6.988, 9.612], [0.522, 5.616, 8.78], [4.098, 9.515, 7.572], [9.64, 0.068, 12.093], [3.787, -0.189, 13.463], [2.936, 9.624, 8.723], [5.341, 8.984, 8.461], [10.031, 4.957, 6.401], [9.31, 9.726, 13.38], [1.696, 6.51, 6.549], [10.16, 2.267, 11.308], [3.946, 8.222, 10.852], [1.652, 8.765, 13.911], [3.284, 7.019, 8.585], [5.412, 4.876, 8.456], [5.393, 10.271, 13.081], [0.423, 1.911, 9.925], [7.75, 5.334, 11.958], [1.871, 3.975, 7.14], [0.87, 3.533, 13.966], [6.883, 3.196, 6.176], [10.39, 4.694, 14.432], [4.524, 3.126, 15.619], [3.531, 8.483, 6.449], [10.056, 5.8, 13.183], [0.426, 2.668, 5.416], [3.085, 9.113, 14.48], [5.512, 3.273, 8.571], [0.095, 1.511, 8.403], [10.243, 8.195, 8.654], [5.243, 6.188, 12.112], [9.699, 6.496, 10.728], [10.131, 1.849, 16.671], [6.562, 4.777, 6.046], [5.746, 0.987, 12.094], [5.932, 3.592, 12.5], [9.318, 9.459, 9.109], [9.449, 0.382, 8.305], [4.343, 6.039, 6.37], [8.344, 2.953, 5.568], [5.131, 2.461, 11.639], [3.573, 2.462, 11.944], [4.111, 7.84, 14.462], [0.892, 5.282, 7.241], [4.426, 1.811, 6.329], [4.299, 2.592, 7.752], [5.72, 2.302, 5.48], [7.343, 1.308, 24.928], [0.499, 7.225, 21.183], [2.09, 0.165, 25.348], [0.247, 2.993, 21.224], [3.842, 1.315, 24.928], [4.218, 5.675, 19.462], [7.522, 8.219, 21.163], [2.087, 5.418, 25.356], [0.34, 2.568, 23.349], [9.09, 7.858, 25.297], [5.541, 2.908, 21.281], [9.475, 1.303, 21.328], [4.289, 7.262, 21.324], [5.595, 0.164, 25.351], [0.552, 5.805, 15.428], [2.201, 3.78, 21.703], [3.105, 9.82, 15.936], [5.425, 10.104, 19.595], [8.915, 3.781, 21.747], [0.338, 5.094, 23.541], [3.838, 6.568, 24.926], [0.698, 6.354, 17.459], [9.091, 9.226, 23.819], [3.558, 2.097, 21.262], [7.54, 1.937, 21.353], [1.581, 1.387, 21.25], [8.838, 1.656, 18.215], [7.705, 3.085, 17.063], [9.088, 5.416, 25.358], [0.339, 1.311, 24.929], [5.591, 9.229, 23.823], [9.307, 9.126, 21.669], [5.59, 5.42, 25.355], [6.116, 6.595, 20.927], [1.619, 4.593, 17.999], [5.433, 1.263, 18.405], [7.342, -0.157, 23.53], [5.589, 2.607, 25.303], [9.091, 2.603, 25.311], [2.089, 9.232, 23.819], [2.087, 7.86, 25.292], [0.339, 7.82, 23.339], [7.341, 6.565, 24.928], [0.339, -0.154, 23.533], [9.09, 3.975, 23.836], [7.349, 2.566, 23.35], [5.586, 7.861, 25.298], [1.543, 9.026, 21.473], [3.841, 7.82, 23.339], [3.365, 2.011, 16.042], [0.38, -0.063, 20.534], [9.466, -0.162, 18.965], [7.098, 8.317, 19.135], [5.542, 7.038, 18.551], [7.076, 0.166, 20.596], [7.345, 7.815, 23.341], [3.839, 5.093, 23.542], [10.427, 2.609, 19.237], [3.843, -0.154, 23.535], [5.59, 3.981, 23.833], [2.092, 2.606, 25.303], [5.572, 8.93, 21.737], [3.74, 3.964, 14.469], [0.874, 7.544, 19.193], [0.338, 6.567, 24.925], [7.686, 2.84, 19.59], [2.42, 4.88, 19.862], [9.089, 0.16, 25.349], [8.952, 6.773, 20.936], [7.342, 5.092, 23.542], [2.087, 3.979, 23.832], [3.842, 2.568, 23.346], [6.403, 7.881, 14.707], [2.407, 6.42, 21.327], [8.756, 8.872, 17.541], [4.106, 8.275, 19.654], [8.295, 7.656, 15.591], [2.521, 8.944, 17.962], [8.161, 1.98, 15.318], [8.949, 4.109, 14.875], [2.454, 2.173, 13.692], [6.439, 5.605, 14.28], [3.29, 3.028, 19.457], [5.167, 0.39, 16.428], [5.564, 3.472, 18.886], [1.566, 2.21, 17.752], [8.648, 5.018, 19.762], [6.196, 10.136, 14.48], [5.075, 9.15, 17.699], [3.845, 5.948, 15.624], [8.767, 1.432, 11.617], [4.86, 4.185, 16.795], [6.768, 5.372, 18.548], [7.83, 0.308, 16.818], [0.378, 5.054, 20.405], [5.741, 6.778, 16.543], [9.263, 5.93, 17.778], [10.289, 7.96, 14.544], [2.707, 6.932, 17.084], [0.259, 8.305, 16.668], [4.004, 0.359, 20.639], [7.581, 5.238, 16.434]]}, "run_times": ["melt and quench of 2 cells with the learned potential PET-MAD, 64 runs (174 atoms): 2,222 to 5,512 s each on 4 vCPUs (AMD EPYC, Intel Xeon).", "r²SCAN relaxation, 128 runs (174 atoms): 111 to 937 s each on 16 vCPUs (AMD EPYC, Intel Xeon).", "HSE06 single point, 4 runs (174 atoms): 446 to 554 s each on 16 vCPUs (AMD EPYC)."]}